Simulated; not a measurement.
{"formula": "Zr5Ge2Te2", "space_group": "Cmce", "property": "plasma frequency and Fermi velocity", "method": {"name": "r²SCAN", "program": "The DFT code and BoltzTraP2 26.3.1", "known_error": "In our tests on 28 metals, its plasma frequencies missed the measured ones by 13% in the median and were mostly too high, most of all in the magnets Fe and FeSn, at 1.7 and 2.6 times the measured."}, "notes": ["BoltzTraP2 interpolated the bands from 1679 irreducible k-points. The sums over the Fermi surface are at 300 K, without spin–orbit coupling. The plasma frequency is Drude's, unscreened. All electrons are taken to have one mean free path λ, which isn't calculated. Correlations that make electrons heavier are left out."], "structure": {"cell": {"a": 14.685, "b": 7.267, "c": 7.229}, "sites": [["Zr", "4a", 0, 0, 0], ["Zr", "16g", 0.123, 0.1649, 0.332], ["Ge", "8f", 0, 0.1309, 0.63], ["Te", "8d", 0.2056, 0, 0]], "relaxed_in": "r²SCAN", "starting_structure": "a calculated one from the Alexandria database"}, "values": {"plasma_frequency_eV": 1.52, "rms_fermi_velocity_1e5_m_per_s": 2.34, "resistivity_times_mean_free_path_1e-16_ohm_m2": 55.8, "lowest_plasma_frequency_eV": 1.29, "highest_plasma_frequency_eV": 1.7, "resistivity_times_mean_free_path_along_best_axis_1e-16_ohm_m2": 47.6, "resistivity_times_mean_free_path_along_worst_axis_1e-16_ohm_m2": 71.5}, "ground_state": {"method": "r²SCAN", "program": "dft", "energy_above_hull_meV_per_atom": 31, "magnetic_order": "none"}, "notes_on_the_results": {"notes": ["The plasma frequency is 1.70 eV along c, 1.54 along a and 1.29 along b, with a root mean square of 1.52. On their own k-mesh, these sums have 0.35 states per eV and atom at the Fermi level.", "The resistivity times λ is 47.6 × 10⁻¹⁶ Ω m² along c, 53.3 along a and 71.5 along b, with a harmonic mean of 55.8."]}, "run_times": {"this_property": ["r²SCAN single point with band energies, 10 runs (18 atoms, 128 k-points): from 14 s (bands at 42 k-points) to 89 s (bands at 839 k-points) on 16 vCPUs (AMD EPYC), summing to 9.9 min.", "BoltzTraP2, band interpolation and Boltzmann transport, 5 runs (18 atoms, 10 bands): from 3 s (42 irreducible k-points) to 20 s (1,679 irreducible k-points) on 4 vCPUs (AMD EPYC), summing to 36 s.", "Together these used 2.7 vCPU-hours."]}}